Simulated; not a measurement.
{"formula": "Al6(BO3)5F3", "space_group": "P6_3/m", "property": "surface energy and band edges", "of": {"face": "(1 1 -2 1)", "terminations": ["F, with F at 0.18 Å beneath it as cut", "AlB, with Al2O2 at 0.15 Å beneath it as cut"]}, "method": {"name": "r²SCAN on a slab", "program": "dft"}, "notes": ["The cut breaks 13.2 Al–O (1.89 to 1.93 Å), 4.4 Al–F (1.81 Å) and 1.5 B–O (1.36 Å) bonds per nm², for the two new faces together.", "The slab's two sides differ, so its energy and stress are their means, and any pair of numbers is in the order of the terminations.", "The slab is bare and stoichiometric. A learned potential (PET-OMat) chose its cut.", "The remaining notes are on the crystal's structure and ground state.", "The gap in r²SCAN is typically 20 to 30% too narrow, by our tests."], "caution": "Some of these results are doubtful; see the notes after them.", "values": {"mean_surface_energy_J_per_m2": null, "ionisation_energy_eV": null, "electron_affinity_eV": null}, "structure": {"cell": {"a": 8.558, "c": 8.172}, "sites": [["Al", "12i", 0.0152, 0.3525, 0.0753], ["B", "4f", "1/3", "2/3", 0.5543], ["B", "6h", 0.2335, 0.231, 0.25], ["O", "6h", 0.3029, 0.1167, 0.25], ["O", "12i", 0.0884, 0.8035, 0.1017], ["O", "12i", 0.1501, 0.561, 0.5545], ["F", "6h", 0.1128, 0.5001, 0.25]], "relaxed_in": "r²SCAN", "starting_structure": "a measured one from the Crystallography Open Database", "slab": {"atoms": 290, "thickness_A": 19.0, "surface_cell": {"a": 11.83, "b": 11.83, "gamma": 77.6}}}, "ground_state": {"method": "r²SCAN", "program": "dft", "energy_above_hull_meV_per_atom": 0, "magnetic_order": "none"}, "notes_on_the_results": {"notes": ["As cut, the slab has an electric field inside, from a polar cut or from charge that passes between its sides, and it wasn't relaxed. Another termination of this face needn't have one. Such a field tilts a slab's levels, and makes its energy depend on its thickness. So its figures are unreliable, and none is given as a value."], "on_the_method": {"known_error": "None applies, since it gives no value."}}, "run_times": {"this_property": ["The learned potential PET-OMat, first guess at the structure, which DFT may not use (58 atoms): 14 s on 4 vCPUs (AMD EPYC).", "The learned potential PET-OMat, screening and relaxations of candidate slabs, 5 runs: from 8 s (at most 128 atoms) to 17 min (at most 200 atoms, 3 faces) on 16 vCPUs, summing to 32 min.", "r²SCAN relaxation in a fixed cell, 6 runs (4 k-points, cell with vacuum): from 16 s (116 atoms, 7 steps) to 6.9 min (290 atoms, 14 steps) on 16 vCPUs, summing to 10 min.", "r²SCAN single point, 12 runs: from 6 s (58 atoms, 36 k-points) to 21 min (290 atoms, 25 k-points, cell with vacuum) on 16 vCPUs, summing to 33 min.", "r²SCAN single point, 2 runs (58 atoms): 12 s (3×3×3 k-mesh) and 29 s (28 k-points) on 4 vCPUs (AMD EPYC).", "r²SCAN single point with band energies, 3 runs (cell with vacuum): from 81 s (174 atoms, 9 k-points, bands at 8 k-points) to 2.7 min (290 atoms, 4 k-points, bands at 14 k-points) on 16 vCPUs, summing to 6.5 min.", "r²SCAN single point with band energies (58 atoms, 3×3×3 k-mesh, bands at 1 k-point): 18 s on 4 vCPUs (AMD EPYC).", "HSE06 single point with band energies (58 atoms, 3×3×3 k-mesh, bands at 1 k-point): 57 s on 16 vCPUs (AMD EPYC).", "HSE06 single point, 2 runs (116 atoms, 4 k-points, cell with vacuum): 63 s to 2.7 min each on 16 vCPUs (Intel Xeon).", "Together these used 23 vCPU-hours.", "These runs were for 4 cuts of its faces together."]}}